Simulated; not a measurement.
{"formula": "MgCdTe2", "space_group": "R3m", "property": "point defect", "of": {"defect": "In on Cd's site"}, "method": {"name": "DD-RSH-CAM supercell at one k-point, with the atoms held where r²SCAN+rVV10 left them after a search in PBEsol, and corrected for its size", "program": "VASP 6.6.1, with our DFT code for the band gap and the permittivities, and pydefect 0.10.1 for the correction", "known_error": "Seventeen donors' levels were 0.19 eV from measured ones on average, but the six deeper than 0.1 eV were 0.4 off and the worst 1.7."}, "notes": ["Charges from +1 to −1 were calculated, in a supercell of 48 atoms whose images lie 12.1 Å apart. There, at one mean-value k-point, away from Γ, VASP relaxed ten defect structures with PBEsol, and then, with r²SCAN+rVV10, the best at each charge that the defect held. A relaxation stops, often at its first step in the second functional, once it is predicted to gain under 4 meV more in the first or 8 meV in the second, and that gain is counted. One that runs out of steps may have up to 50 meV left. The size correction (after Kumagai and Oba) uses a static permittivity of 8.6 to 8.7 by axis.", "VASP then ran DD-RSH-CAM on four of the defect's structures and on the perfect cell, with the atoms held. Those are the states that were stable in r²SCAN or might become so, and the hybrid hasn't tested any other charge. The valence-band top is the perfect cell's highest level, moved by r²SCAN's step from its k-point to the true top, and the gap of 2.8 eV is DD-RSH-CAM's by our DFT code. These values leave out spin–orbit coupling, which narrows the ground state's gap by 0.26 eV. DD-RSH-CAM's share of exact exchange falls from 100% at short range to 16% at long range, which is the inverse of the crystal's electronic permittivity, and is half way between at 0.4 Å.", "The remaining notes are on the crystal's structure and ground state.", "The gap in r²SCAN+rVV10 is typically 20 to 30% too narrow, by our tests.", "With spin–orbit coupling a gap in r²SCAN+rVV10 is usually too narrow, so it needn't be nearer the real one than the gap without."], "caution": "Some of these results are doubtful; see the notes after them.", "values": {"host_band_gap_eV": 2.77, "stable_charges": [1, -1], "further_charges_may_be_stable": true, "transition_levels": [{"charges": "+1/-1", "above_valence_band_eV": 2.34, "below_conduction_band_eV": 0.43}]}, "structure": {"cell": {"a": 4.585, "c": 22.399}, "sites": [["Mg", "3a", 0, 0, 0], ["Cd", "3a", 0, 0, 0.4986], ["Te", "3a", 0, 0, 0.3725], ["Te", "3a", 0, 0, 0.8755]], "relaxed_in": "r²SCAN+rVV10", "starting_structure": "a calculated one from the Alexandria database"}, "ground_state": {"method": "r²SCAN+rVV10", "program": "our DFT code", "energy_above_hull_meV_per_atom": 2, "magnetic_order": "none"}, "notes_on_the_results": {"notes": ["As the Fermi level rises through the gap, the defect's charge goes from +1 to −1. (+1/−1) lies 2.34 eV above the valence-band top and 0.43 eV below the conduction-band bottom. It takes more than one electron at once, but there the charge 0 lies 0.03 eV higher, so near that a negative U isn't shown.", "Counting from the valence-band top, the study from r²SCAN+rVV10's energies, in HSE06's gap of 2.2 eV, has (+1/0) at 1.78 eV; (0/−1) unsettled at 2.12 eV. That puts (+1/0) 0.44 eV below HSE06's conduction-band bottom. That study's energy at a charge of 0 isn't plain r²SCAN's, whose self-interaction tends to spread a carrier. The trapped electron's energy is taken from its orbital, as calculated in the same structure without that carrier. Not all of that study's levels are settled.", "At a charge of +1, it has 4 Te at 2.80 Å, where Cd had 4 Te at 2.82 Å. At a charge of −1, it has 3 Te at 3.03 to 3.08 Å, 1 Mg at 3.15 Å and 2 Cd at 3.31 Å, where Cd had 4 Te at 2.82 Å (of which 1 Te is now 4.33 Å away), and lies 2.0 Å off the site.", "With self-interaction taken out, the study in r²SCAN traps an electron 0.44 eV from the conduction-band bottom, at a charge of 0. Methods can differ by half an eV or more on such a carrier, even on one structure.", "At a charge of −1 it has moved so far that it is really an interstitial beside a vacancy. Only the nearest neighbours are listed, so longer bonds may be left out."]}, "run_times": {"this_property": ["Our DFT code, r²SCAN DFPT permittivity and Born charges with their ground state (4 atoms, 108 k-points, 500-point k-mesh for the density and further k-points of its own for the field's response): 60 s on 4 vCPUs (AMD EPYC).", "Our DFT code, RPA@r²SCAN dielectric matrix at one q-point with its ground state (4 atoms, 4 k-points, 1,220 empty bands, 150 eV screening cutoff): 10 s on 16 vCPUs (AMD EPYC).", "Our DFT code, DD-RSH-CAM single point (4 atoms, 64 k-points): 24 s on 16 vCPUs (AMD EPYC).", "Our DFT code, r²SCAN single point, 2 runs (4 atoms): 4 s (64 k-points) and 8 s (256 k-points) on 4 vCPUs (AMD EPYC).", "Our DFT code, r²SCAN single point with band energies, 3 runs (4 atoms): from 4 s (196 k-points, bands at 4 k-points) to 11 s (64 k-points, bands at 68 k-points) on 4 vCPUs (AMD EPYC), summing to 20 s.", "Our DFT code, HSE06 single point (4 atoms, 64 k-points): 15 s on 16 vCPUs (AMD EPYC).", "Our DFT code, r²SCAN DFPT Γ-point phonons, permittivity and Born charges with their ground state (4 atoms, 108 k-points, 500-point k-mesh for the density and further k-points of its own for the field's response): 48 s on 4 vCPUs (AMD EPYC).", "pydefect, finite-size charge corrections, 15 runs: 2 to 3 s each on 4 vCPUs, summing to 36 s.", "Its runs, timed or not, include those on the perfect crystal, and the semilocal search for the defect's structures."]}}